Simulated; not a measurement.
{"formula": "ZnB3O4(OH)3", "space_group": "P2_1/c", "property": "surface energy and band edges", "of": {"face": "(0 1 1)", "termination": "H (out of ZnH), with half a plane of H at 0.32 Å, O at 0.50 Å, Zn (out of ZnH) at 0.67 Å and BO2H at 1.03 Å beneath it as cut"}, "method": {"name": "r²SCAN on a slab, with HSE06 for the band edges that are marked so", "program": "dft", "known_error": "In our tests on ten faces, ionisation energies were on average 0.4 eV off in HSE06 and 0.8 in r²SCAN, and up to 1.1 and 1.7 too low (MgO), and seven faces' affinities 0.3 and 0.4 eV off on average, and up to 0.9 and 1.2; the surface energy is untested."}, "notes": ["The cut parts groups that share a corner in the crystal, and leaves the bridging O on only one of them. Such a face may bond again in a way that wasn't found, and lie much lower.", "The band edges are the crystal's own, and leave out the face's states in the gap.", "The cut isn't flat, but goes round some atoms.", "The cut breaks 4.8 Zn–O (1.92 to 1.97 Å) and 2.4 B–O (1.46 Å) bonds per nm², besides 4.8 H···O (1.69 Å) hydrogen bonds, for the two new faces together.", "The slab is bare and stoichiometric. A learned potential (PET-OMat) chose its cut and starting positions, from which r²SCAN relaxed it, with its middle held. A reconstruction may have been missed.", "The remaining notes are on the crystal's structure and ground state.", "The gap in r²SCAN is typically 20 to 30% too narrow, by our tests."], "caution": "Some of these results are doubtful; see the notes after them.", "values": {"surface_energy_J_per_m2": 0.65, "ionisation_energy_eV": 7.02, "electron_affinity_eV": 1.47, "ionisation_energy_hse06_eV": 7.92, "electron_affinity_hse06_eV": 1.0, "gap_at_face_eV": 4.93, "empty_surface_states_below_conduction_bottom_eV": 0.62, "tensile_surface_stress_averaged_over_directions_N_per_m": -0.1, "outer_atoms_move_out_from_slab_middle_A": {"H": -0.08}}, "structure": {"cell": {"a": 6.839, "b": 9.768, "c": 8.658, "beta": 122.05}, "sites": [["Zn", "4e", 0.222, 0.2145, 0.1532], ["H", "4e", 0.2218, 0.0784, 0.4], ["H", "4e", 0.3007, 0.0274, -0.0259], ["H", "4e", 0.4316, 0.6587, 0.7874], ["B", "4e", 0.107, 0.6632, 0.2123], ["B", "4e", 0.2345, 0.6717, 0.9858], ["B", "4e", 0.4215, 0.5106, 0.2499], ["O", "4e", 0.0776, 0.7095, 0.0331], ["O", "4e", 0.1281, 0.1531, 0.321], ["O", "4e", 0.2274, 0.7236, 0.8379], ["O", "4e", 0.2273, 0.5351, 0.2684], ["O", "4e", 0.3563, 0.0654, 0.0968], ["O", "4e", 0.395, 0.5746, 0.0864], ["O", "4e", 0.4502, 0.1392, 0.7415]], "relaxed_in": "r²SCAN", "starting_structure": "a measured one from the Crystallography Open Database", "slab": {"atoms": 168, "thickness_A": 17.6, "surface_cell": {"a": 6.84, "b": 12.42, "gamma": 79.6}}}, "ground_state": {"method": "r²SCAN", "program": "dft", "energy_above_hull_meV_per_atom": 1, "magnetic_order": "none"}, "notes_on_the_results": {"notes": ["Relaxing forms new H–O bonds of 1.00 Å.", "It moves H atoms by up to 1.4 Å, so the values are of a face that has rearranged, and may no longer end as it was cut."]}, "run_times": {"this_property": ["The learned potential PET-OMat, first guess at the structure, which DFT may not use (56 atoms): 15 s on 4 vCPUs (AMD EPYC).", "The learned potential PET-OMat, screening and relaxations of candidate slabs, 4 runs: from 4.8 min (at most 128 atoms, 1 face) to 23 min (at most 200 atoms, 6 faces) on 16 vCPUs, summing to 43 min.", "r²SCAN relaxation in a fixed cell, 6 runs (cell with vacuum): from 39 s (112 atoms, 9 k-points, 7 steps) to 1.8 min (168 atoms, 4 k-points, 6 steps) on 16 vCPUs (Intel Xeon), summing to 7.0 min.", "r²SCAN single point, 12 runs: from 12 s (56 atoms, 3×3×3 k-mesh) to 43 s (168 atoms, 6 k-points, cell with vacuum) on 16 vCPUs (Intel Xeon), summing to 5.2 min.", "r²SCAN single point with band energies, 4 runs: from 8 s (56 atoms, 20 k-points, bands at 1 k-point) to 2.0 min (168 atoms, 9 k-points, bands at 14 k-points, cell with vacuum) on 16 vCPUs (Intel Xeon), summing to 5.2 min.", "r²SCAN single point with band energies (56 atoms, 12 k-points, bands at 1 k-point): 20 s on 4 vCPUs (Intel Xeon).", "HSE06 single point, 4 runs: from 27 s (56 atoms, 12 k-points) to 2.3 min (112 atoms, 4 k-points, cell with vacuum) on 16 vCPUs (Intel Xeon), summing to 5.9 min.", "Together these used 18 vCPU-hours.", "These runs were for 3 cuts of its faces together."]}}